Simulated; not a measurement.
{"formula": "InB3O6", "space_group": "C2", "property": "infrared spectrum", "method": {"name": "r²SCAN, from the harmonic vibrations at Γ and the Born charges", "program": "dft", "known_error": "In our tests of r²SCAN on 200 measured infrared and Raman lines of 41 crystals, half of the frequencies were within 1.6% and nine in ten within 7%, soft ones worst, but no intensity was compared with a measurement."}, "notes": ["By symmetry, the optical modes are 13A + 14B, seen in both Raman and infrared spectra.", "Only a few kinds of bond are examined in naming a mode's motion, so it may also stretch others.", "The lines are at their harmonic, transverse frequencies. Stability away from Γ wasn't calculated. Intensities are areas, averaged over directions and for a mole of the formula as it's written. A relative one has the largest as 100. Brackets give the direction of the field that is absorbed. Only the main shares of the kinetic energy are given.", "The remaining notes are on the crystal's structure and ground state.", "The gap in r²SCAN is typically 20 to 30% too narrow, by our tests."], "values": {"infrared_active_lines": 27, "strongest_line_cm-1": 1440, "its_intensity_km_per_mol": 2418, "total_intensity_km_per_mol": 8927, "highest_polar_longitudinal_frequency_cm-1": 1576, "lines": [{"frequency_cm-1": 138, "symmetry": "B (⊥ b)", "relative_intensity": 2, "raman_active": true, "kinetic_energy": "O 60%, In 30%"}, {"frequency_cm-1": 148, "symmetry": "A (∥ b)", "relative_intensity": 3, "raman_active": true, "kinetic_energy": "In 44%, O 43%"}, {"frequency_cm-1": 181, "symmetry": "B (⊥ b)", "relative_intensity": 0, "raman_active": true, "kinetic_energy": "O 88%"}, {"frequency_cm-1": 181, "symmetry": "A (∥ b)", "relative_intensity": 1, "raman_active": true, "kinetic_energy": "O 88%"}, {"frequency_cm-1": 191, "symmetry": "B (⊥ b)", "relative_intensity": 3, "raman_active": true, "kinetic_energy": "O 79%"}, {"frequency_cm-1": 252, "symmetry": "A (∥ b)", "relative_intensity": 0, "raman_active": true, "kinetic_energy": "O 84%, B 16%"}, {"frequency_cm-1": 262, "symmetry": "B (⊥ b)", "relative_intensity": 6, "raman_active": true, "kinetic_energy": "O 59%, In 32%"}, {"frequency_cm-1": 358, "symmetry": "A (∥ b)", "relative_intensity": 2, "raman_active": true, "kinetic_energy": "O 93%"}, {"frequency_cm-1": 370, "symmetry": "B (⊥ b)", "relative_intensity": 5, "raman_active": true, "kinetic_energy": "O 69%, In 17%"}, {"frequency_cm-1": 398, "symmetry": "A (∥ b)", "relative_intensity": 2, "raman_active": true, "kinetic_energy": "O 87%"}, {"frequency_cm-1": 461, "symmetry": "B (⊥ b)", "relative_intensity": 6, "raman_active": true, "kinetic_energy": "O 88%"}, {"frequency_cm-1": 579, "symmetry": "A (∥ b)", "relative_intensity": 4, "raman_active": true, "kinetic_energy": "O 78%, B 22%"}, {"frequency_cm-1": 652, "symmetry": "B (⊥ b)", "relative_intensity": 0, "raman_active": true, "kinetic_energy": "B 66%, O 33%"}, {"frequency_cm-1": 661, "symmetry": "B (⊥ b)", "relative_intensity": 2, "raman_active": true, "kinetic_energy": "O 71%, B 29%"}, {"frequency_cm-1": 663, "symmetry": "A (∥ b)", "relative_intensity": 7, "raman_active": true, "kinetic_energy": "O 55%, B 45%"}, {"frequency_cm-1": 667, "symmetry": "A (∥ b)", "relative_intensity": 0, "raman_active": true, "kinetic_energy": "O 60%, B 40%"}, {"frequency_cm-1": 734, "symmetry": "B (⊥ b)", "relative_intensity": 16, "raman_active": true, "kinetic_energy": "O 63%, B 36%"}, {"frequency_cm-1": 768, "symmetry": "A (∥ b)", "relative_intensity": 11, "raman_active": true, "kinetic_energy": "O 79%, B 21%"}, {"frequency_cm-1": 877, "symmetry": "B (⊥ b)", "relative_intensity": 37, "raman_active": true, "kinetic_energy": "O 51%, B 49%"}, {"frequency_cm-1": 979, "symmetry": "B (⊥ b)", "relative_intensity": 29, "raman_active": true, "kinetic_energy": "O 57%, B 43%", "motion": "stretches B–O"}, {"frequency_cm-1": 984, "symmetry": "A (∥ b)", "relative_intensity": 22, "raman_active": true, "kinetic_energy": "O 52%, B 48%", "motion": "stretches B–O"}, {"frequency_cm-1": 1087, "symmetry": "A (∥ b)", "relative_intensity": 6, "raman_active": true, "kinetic_energy": "O 83%, B 17%", "motion": "stretches B–O"}, {"frequency_cm-1": 1151, "symmetry": "B (⊥ b)", "relative_intensity": 17, "raman_active": true, "kinetic_energy": "B 54%, O 46%", "motion": "stretches B–O"}, {"frequency_cm-1": 1204, "symmetry": "B (⊥ b)", "relative_intensity": 47, "raman_active": true, "kinetic_energy": "B 71%, O 29%", "motion": "stretches B–O"}, {"frequency_cm-1": 1219, "symmetry": "A (∥ b)", "relative_intensity": 38, "raman_active": true, "kinetic_energy": "B 72%, O 28%", "motion": "stretches B–O"}, {"frequency_cm-1": 1440, "symmetry": "B (⊥ b)", "relative_intensity": 100, "raman_active": true, "kinetic_energy": "B 71%, O 29%", "motion": "stretches B–O"}, {"frequency_cm-1": 1527, "symmetry": "A (∥ b)", "relative_intensity": 3, "raman_active": true, "kinetic_energy": "B 69%, O 31%", "motion": "stretches B–O"}]}, "structure": {"cell": {"a": 6.169, "b": 5.973, "c": 6.522, "beta": 93.1}, "sites": [["In", "2a", 0, 0, 0], ["B", "2b", 0, 0.9042, 0.5], ["B", "4c", 0.2184, 0.2054, 0.7054], ["O", "4c", 0.0514, 0.0472, 0.6829], ["O", "4c", 0.1851, 0.7701, 0.4622], ["O", "4c", 0.2475, 0.7648, 0.0918]], "relaxed_in": "r²SCAN", "starting_structure": "a calculated one, made by putting other elements into a structure from the Materials Project or the Crystallography Open Database and relaxing it with the learned potential PET-OMat"}, "ground_state": {"method": "r²SCAN", "program": "dft", "energy_above_hull_meV_per_atom": 43, "magnetic_order": "none"}, "notes_on_the_results": {"notes": ["The Born charges, as means over directions and each element's atoms, are 3.30 for In, 2.27 for B and −1.68 for O. A line's dipole needn't follow from the mean Born charges, since their principal values run from 0.64 to 3.01 for B and from −2.87 to −0.74 for O."]}, "run_times": {"this_property": ["r²SCAN DFPT Γ-point phonons, permittivity and Born charges with their ground state (10 atoms, 72 k-points, further k-points of its own for the field's response): 30 s on 4 vCPUs (Intel Xeon 6975P-C)."]}}